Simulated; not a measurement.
{"material": "amorphous Zn₇₉Ga₁₅W₆ oxide", "family": "amorphous oxide semiconductors", "design": {"base": "Zn", "second": "Ga", "second_percent": 15, "third": "W", "third_percent": 6, "fourth": null, "fourth_percent": 0}, "nominal_atomic_percent": {"Ga": 6.83, "O": 54.44, "W": 2.73, "Zn": 35.99}, "method": "One cell of this glass, which learned potentials quenched from the melt and DFT then relaxed. One cell's values scatter about the glass's. Springs kept the hot anions from pairing. So fast a quench leaves more disorder than a real glass has, and the composition may really crystallise or unmix. VASP then calculated the cells in r²SCAN+rVV10 at one k-point, without spin. A cell counts as relaxed if no force is over 0.15 eV/Å. A learned potential proposes how the ions follow a strain or a field, and directions in which it slides are pinned. That can leave one cell's modulus a fifth too high. The moduli are Voigt's averages, an upper bound. Neighbours are counted within 1.32 times the cation's usual distance to its three nearest anions, and their means are over the cations. The mean bond length averages each kind of bond's median. The formation energy is from the elements' crystals and molecules, whose runs had their own cutoff and k-meshes, with no correction. The electrons' responses are plain r²SCAN's. ε∞ is from our DFT code, by perturbation theory on a 3×3×3 mesh, with the cells as VASP had relaxed them. The ions' part of κ is VASP's, with Born charges from a finite field at one k-point. The spectrum is VASP's, of independent electrons on a 3×3×3 mesh, with the empty bands raised by HSE06's shift. Tauc's line is fitted where α is 30,000 to 200,000 per cm, and no gap is given where it ends well below the cells' lowest transitions. The index is at 633 nm, from our DFT code's ε∞, with that spectrum's dispersion.", "check_against_measurements": {"summary": "Against measurements on dense films and bulk glasses of oxides and oxynitrides, this method's mean error, and its root-mean-square error in a change, were: density 1% low and 5% (45 cases); Young's modulus 18% low and 21% (29 cases); index 1% high and 3% (34 cases); dielectric constant κ 3% low and 37% (76 cases); Tauc gap 13% low and 23% (31 cases, and 1 with no value). Over amorphous materials of all sorts, they were 1% high and 2% for 50 bond lengths, and 1% high and 13% for 53 coordination numbers. No formation energy or thermal conductivity was compared. Those cases had ε∞ from VASP's finite field at one k-point, so the index and κ with our DFT code's ε∞ haven't been compared with measurements.", "properties": {"density": {"bar": "met", "least_change_taken_as_resolved": "12%"}, "Young's modulus": {"bar": "missed, with an error in a change of 21% (23% among films), against a bar of 11% and 64% for predicting no change", "least_change_taken_as_resolved": "26%"}, "refractive index": {"bar": "missed, with an error in a change of 4.1% among films, against a bar of 3.5% and 19% for predicting no change", "least_change_taken_as_resolved": "7%"}, "dielectric constant κ": {"bar": "missed, with an error in a change of 37% (45% among films), against a bar of 15% and 90% for predicting no change", "least_change_taken_as_resolved": "57%"}, "mean bond length": {"bar": "missed, with an error in a change of 2.7% among films, against a bar of 2% and 22% for predicting no change", "least_change_taken_as_resolved": "4%"}, "mean coordination number": {"bar": "missed, with an error in a change of 13% (15% among films), against a bar of 10% and 69% for predicting no change", "least_change_taken_as_resolved": "17%"}}}, "atoms_in_the_cell": {"Ga": 6, "O": 53, "W": 3, "Zn": 35}, "density_g_per_cm3": 5.792, "youngs_modulus_gpa": 88.65, "mean_coordination": 4.295, "mean_bond_length_angstrom": 1.958, "formation_energy_ev_per_atom": -1.708, "static_dielectric_constant": 14.25, "refractive_index": 2.081, "bulk_modulus_gpa": 91.177, "shear_modulus_gpa": 33.129, "electronic_dielectric_constant": 4.121, "hse06_gap_between_levels_at_gamma_ev": 3.092, "failures": [], "structure_from_the_learned_potential": {"cubic_cell_side_angstrom": 10.651, "positions_angstrom": {"Ga": [[6.743, 8.891, 9.109], [9.841, 8.261, 9.392], [3.746, 10.433, 4.162], [1.66, 4.646, 6.089], [5.83, 9.094, 5.844], [6.371, 2.543, 8.309]], "O": [[5.584, 4.146, 8.943], [8.905, 5.525, 5.55], [3.135, 0.534, 2.63], [3.533, 9.242, 8.513], [9.601, 2.871, 5.938], [4.565, 2.495, 3.684], [10.069, 1.933, 9.608], [2.756, 5.836, 0.357], [1.007, 9.0, 6.504], [2.378, 3.077, 2.099], [1.362, 1.667, 7.3], [6.891, 2.498, 6.56], [7.986, 4.664, 0.536], [7.483, 6.119, 3.125], [4.711, 3.717, 1.063], [0.14, 10.374, 1.646], [7.423, 8.291, 5.338], [5.803, 1.353, 1.924], [4.675, 1.678, 8.378], [8.11, 0.699, 3.879], [5.592, 9.546, 10.417], [8.181, 4.412, 7.849], [2.547, 8.92, 3.886], [10.111, 5.269, 2.666], [9.262, 0.105, 7.104], [0.169, 0.508, 4.448], [2.418, 3.636, 9.264], [6.333, 7.105, 8.759], [3.081, 0.524, 5.707], [1.018, 7.131, 8.999], [3.417, 3.862, 6.328], [0.42, 9.748, 9.335], [5.524, 10.196, 4.406], [9.798, 8.392, 3.684], [6.261, 5.414, 6.238], [5.522, 6.615, 0.837], [9.561, 7.5, 0.378], [7.603, 9.129, 1.937], [6.488, 9.705, 7.473], [1.6, 6.387, 5.528], [2.748, 8.739, 0.704], [7.333, 3.623, 4.255], [3.657, 1.329, 0.221], [8.385, 9.515, 9.603], [9.267, 7.546, 7.727], [0.75, 4.792, 7.65], [4.286, 8.083, 6.09], [9.592, 2.703, 1.931], [0.318, 4.832, 10.27], [1.482, 3.529, 4.585], [7.341, 1.816, 9.679], [3.346, 5.999, 8.304], [4.175, 5.686, 3.684]], "W": [[3.958, 2.162, 1.868], [8.158, 3.918, 6.092], [1.871, 5.394, 9.516]], "Zn": [[3.499, 3.913, 4.33], [7.666, 6.36, 7.361], [1.365, 1.707, 5.284], [0.512, 7.09, 7.015], [3.335, 2.006, 7.062], [1.968, 9.729, 2.077], [2.88, 9.461, 6.684], [3.141, 7.16, 4.638], [4.428, 8.09, 0.499], [8.586, 0.682, 8.805], [8.711, 2.93, 0.047], [6.551, 10.522, 1.163], [9.112, 1.047, 5.468], [4.324, 0.107, 9.467], [0.64, 9.232, 4.596], [9.719, 5.66, 0.794], [6.492, 5.382, 10.156], [4.148, 3.106, 9.847], [9.638, 8.778, 1.763], [6.124, 5.541, 4.336], [8.296, 4.232, 2.601], [0.617, 3.736, 2.716], [7.002, 7.335, 1.812], [4.46, 7.514, 8.02], [6.47, 1.8, 3.803], [0.151, 0.559, 10.627], [0.49, 3.016, 8.421], [0.526, 10.598, 7.535], [4.14, 5.453, 1.727], [9.32, 6.535, 3.957], [2.032, 8.681, 9.62], [7.909, 9.414, 3.856], [8.453, 9.067, 6.777], [9.83, 1.06, 2.838], [4.731, 4.908, 7.313]]}}, "structure_relaxed_by_dft": {"cubic_cell_side_angstrom": 10.559, "positions_angstrom": {"Ga": [[6.551, 8.895, 8.93], [9.635, 8.174, 9.351], [3.714, 10.413, 4.109], [1.693, 4.633, 5.97], [5.719, 9.049, 5.785], [6.266, 2.378, 8.255]], "O": [[5.521, 4.032, 8.837], [9.049, 5.459, 5.548], [2.996, 0.797, 2.715], [3.364, 9.161, 8.444], [9.535, 2.8, 6.221], [4.78, 2.466, 3.67], [9.938, 1.898, 9.391], [2.714, 5.82, 0.275], [0.945, 8.834, 6.459], [2.762, 3.546, 2.235], [1.329, 1.587, 7.255], [6.784, 2.426, 6.479], [7.956, 4.508, 0.639], [7.542, 6.107, 3.054], [4.903, 3.674, 0.94], [0.141, 10.323, 1.592], [7.21, 8.134, 5.152], [5.702, 1.2, 1.641], [4.579, 1.535, 8.398], [8.038, 0.729, 3.925], [5.475, 9.506, 10.299], [8.083, 4.332, 7.893], [2.556, 8.914, 3.784], [10.175, 5.233, 2.633], [9.177, 10.509, 6.993], [0.212, 0.493, 4.395], [2.354, 3.566, 9.062], [6.089, 7.14, 8.622], [3.111, 0.531, 5.699], [0.863, 7.028, 8.988], [3.423, 3.801, 6.223], [0.338, 9.627, 9.326], [5.51, 10.238, 4.375], [9.694, 8.35, 3.658], [6.338, 5.316, 6.155], [5.503, 6.482, 0.916], [9.198, 7.385, 0.428], [7.544, 9.16, 1.816], [6.473, 9.744, 7.306], [1.522, 6.353, 5.367], [2.852, 8.86, 0.667], [7.541, 3.531, 4.304], [3.327, 1.426, 0.302], [8.192, 9.465, 9.572], [9.054, 7.429, 7.703], [0.707, 4.816, 7.512], [4.199, 8.027, 6.003], [9.726, 2.668, 1.861], [0.267, 4.665, 10.15], [1.43, 3.444, 4.557], [7.238, 1.642, 9.691], [3.218, 5.902, 8.107], [4.228, 5.73, 3.703]], "W": [[4.178, 2.123, 1.857], [8.136, 3.979, 6.068], [1.803, 5.286, 9.37]], "Zn": [[3.536, 3.865, 4.207], [7.47, 6.196, 7.652], [1.44, 1.651, 5.227], [0.39, 6.927, 6.94], [3.26, 2.002, 7.1], [1.971, 9.799, 2.03], [2.795, 9.379, 6.61], [3.084, 7.122, 4.527], [4.468, 7.977, 0.56], [8.509, 0.639, 8.629], [8.776, 2.906, 0.015], [6.875, 0.032, 0.646], [9.152, 1.053, 5.453], [4.016, 0.054, 9.606], [0.634, 9.128, 4.557], [9.698, 5.587, 0.792], [6.226, 4.894, 10.458], [4.022, 3.023, 9.743], [9.541, 8.767, 1.757], [6.149, 5.931, 4.327], [8.341, 4.174, 2.631], [0.818, 3.716, 2.634], [7.2, 7.237, 1.543], [4.266, 7.461, 7.955], [6.418, 1.75, 4.469], [0.216, 0.657, 10.506], [0.196, 3.0, 8.017], [0.511, 10.429, 7.513], [3.933, 5.299, 1.758], [9.37, 6.476, 3.906], [1.937, 8.508, 9.613], [7.647, 9.391, 3.721], [8.349, 8.848, 6.555], [9.728, 1.061, 2.837], [4.739, 4.845, 7.213]]}}, "run_times": ["r²SCAN response to a field in our DFT code, 4 runs (97 to 100 atoms): 26 to 29 s each on one H100."]}